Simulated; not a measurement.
{"formula": "CsK2MnH6", "space_group": "I4/mmm", "property": "band gap", "method": {"name": "HSE06, without phonons or spin–orbit coupling", "program": "dft", "known_error": "In our tests on 44 magnetic insulators of 3d metals, HSE06 missed the measured gap, mostly an edge of absorption, by 0.7 eV on average, and was usually too wide."}, "notes": ["Whether the gap is direct is judged in the zone of the magnetic cell, which is 4 times as large as the crystal's primitive cell and folds its bands.", "HSE06 can hold up moments and open a false gap in a compound that is really a metal, as many with one d electron or a mixed valence are.", "The remaining notes are on the crystal's structure and ground state.", "r²SCAN can choose the wrong magnetic order, or give one to a crystal that really has none."], "caution": "The crystal's structure or ground state is in some doubt; see the notes after the results.", "values": {"band_gap_eV": 2.04, "gap_type": "direct", "least_direct_gap_eV": 2.04}, "structure": {"cell": {"a": 5.837, "c": 9.318}, "sites": [["Cs", "2a", 0, 0, 0], ["K", "4d", 0, 0.5, 0.25], ["Mn", "2b", 0, 0, 0.5], ["H", "4e", 0, 0, 0.3189], ["H", "8j", 0.217, 0.5, 0]], "relaxed_in": "r²SCAN", "starting_structure": "a calculated one, made by putting other elements into a structure from the Materials Project or the Crystallography Open Database and relaxing it with the learned potential PET-OMat"}, "ground_state": {"method": "r²SCAN", "program": "dft", "energy_above_hull_meV_per_atom": 45, "band_gap_eV": 0.49, "magnetic_order": "antiferromagnetic"}, "notes_on_the_results": {"notes": ["The remaining notes are on the crystal's structure and ground state.", "In its magnetic order, a distortion strains the crystal by up to 0.2% and shifts atoms by up to 0.01 Å, which is averaged out in the structure that is given."]}, "run_times": {"this_property": ["HSE06 single point with band energies (40 atoms, 12 k-points, bands at 4 k-points, spin-polarised): 51 s on 32 vCPUs (Intel Xeon)."]}}